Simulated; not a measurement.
{"material": "amorphous B₁O₀.₆N₀.₆ on 4H-SiC", "family": "amorphous insulators on GaN and silicon carbide", "design": {"channel": "4H-SiC", "host": "B", "guest": null, "share": 0.4, "nitrogen": 0.5}, "what": "one periodic stack of amorphous B₁O₀.₆N₀.₆ and 4H-SiC(0001), with two interfaces", "formula": "B62C120H24N42O42Si120", "method": "Quenched from the melt with the learned potential PET-MAD, and partly relaxed in r²SCAN with the channel's inner planes held. The barriers use this stack's line-up, HSE06 edges for the channel, and dielectric-dependent PBE0 edges for the vibrating glass. The channel is two mirrored halves, whose backs are capped with hydrogen and face each other across a gap.", "check_against_measurements": {"summary": "Barriers for holes were compared with 18 photoemission values from three groups, mostly of simple oxides on GaN. A change of insulator within one group's values was 0.63 eV off, against 1.03 eV for predicting no change, but among the metal oxides alone it was hardly better than predicting no change. Barriers for electrons failed the same check (1.6 eV off, no better than no change), and oxynitrides, the interface's own dipole and the other properties are unchecked.", "properties": {"barrier for holes": {"bar": "missed, with an error in a change of 0.63 eV, where 0.5 was allowed and predicting no change gives 1.03", "least_change_taken_as_resolved": "0.65 eV"}}, "failed": {"barrier for electrons": "an error in a change of 1.63 eV, against a bar of 0.50 and 1.60 for predicting no change"}}, "known_limit": "Against 12 measured cases on GaN and SiC, ten of this method's conduction edges were within about 0.8 eV, as often high as low. MgO's was about 3 eV too low, and that of an oxide of Al and Ti 1.5 eV too high. So a change in the barrier for electrons between insulators was no better than predicting none.", "caveats": ["By our own rule, a cell is partly crystallised if its cations' strongest Bragg peak is over half a perfect crystal's. Glassy ones have 0.15 to 0.4 of it, and some lie between.", "The hybrid's gaps of these glasses can miss those of real films by about 2 eV either way. Silica's is 9.9 eV against a measured 8.9 (Afanas'ev and Stesmans, 2000), and MgO's barriers on GaN are 2.3 eV for holes and 0.1 for electrons, against a measured 1.2 and 2.8 (Supardan and colleagues, 2019)."], "quench_ps": 13.8, "partly_crystallised": false, "strongest_bragg_peak_of_the_cations": 0.192, "barriers_ev": {"electrons": 2.368, "holes": 1.394}, "r2scan_gap_at_one_k_point_ev": 0.752, "largest_force_left_ev_angstrom": 0.049, "structure_from_learned_potential": {"lattice_angstrom": [[9.228, 5.328, 0.0], [-9.228, 5.328, 0.0], [0.0, 0.0, 45.592]], "sites_fractional": [["Si", 0.004, 0.5012, 0.5985], ["Si", 0.1469, 0.8243, 0.6035], ["Si", 0.9951, 0.9941, 0.6022], ["Si", 0.165, 0.331, 0.5992], ["Si", 0.3283, 0.6688, 0.5999], ["Si", 0.3338, 0.1683, 0.6009], ["Si", 0.5035, 0.5052, 0.5995], ["Si", 0.6739, 0.8384, 0.6018], ["Si", 0.4953, 0.993, 0.6023], ["Si", 0.6679, 0.3275, 0.5999], ["Si", 0.8262, 0.663, 0.5978], ["Si", 0.8293, 0.1683, 0.6004], ["C", 0.1641, 0.6702, 0.5861], ["C", 0.3259, 0.994, 0.5903], ["C", 0.1645, 0.1626, 0.5879], ["C", 0.3324, 0.501, 0.5876], ["C", 0.501, 0.8312, 0.5883], ["C", 0.5022, 0.3344, 0.5875], ["C", 0.6654, 0.6706, 0.5856], ["C", 0.8356, 0.0046, 0.5878], ["C", 0.6599, 0.1594, 0.5866], ["C", 0.833, 0.4959, 0.5866], ["C", 0.9933, 0.8311, 0.5861], ["C", 0.9979, 0.3314, 0.5866], ["Si", 0.1663, 0.6683, 0.5453], ["Si", 0.3314, 0.9981, 0.5469], ["Si", 0.1659, 0.1652, 0.546], ["Si", 0.3334, 0.5006, 0.5457], ["Si", 0.5006, 0.8331, 0.5462], ["Si", 0.5005, 0.3334, 0.5458], ["Si", 0.6665, 0.6681, 0.545], ["Si", 0.834, 0.0008, 0.546], ["Si", 0.6649, 0.1646, 0.5455], ["Si", 0.8333, 0.499, 0.5452], ["Si", 0.9994, 0.8334, 0.5454], ["Si", 0.9993, 0.3326, 0.5453], ["C", 0.1667, 0.5, 0.5322], ["C", 0.3333, 0.8333, 0.5322], ["C", 0.1667, 1.0, 0.5322], ["C", 0.3333, 0.3333, 0.5322], ["C", 0.5, 0.6667, 0.5322], ["C", 0.5, 0.1667, 0.5322], ["C", 0.6667, 0.5, 0.5322], ["C", 0.8333, 0.8333, 0.5322], ["C", 0.6667, 1.0, 0.5322], ["C", 0.8333, 0.3333, 0.5322], ["C", 0.0, 0.6667, 0.5322], ["C", 0.0, 0.1667, 0.5322], ["Si", 0.1667, 0.5, 0.4906], ["Si", 0.3333, 0.8333, 0.4906], ["Si", 0.1667, 1.0, 0.4906], ["Si", 0.3333, 0.3333, 0.4906], ["Si", 0.5, 0.6667, 0.4906], ["Si", 0.5, 0.1667, 0.4906], ["Si", 0.6667, 0.5, 0.4906], ["Si", 0.8333, 0.8333, 0.4906], ["Si", 0.6667, 1.0, 0.4906], ["Si", 0.8333, 0.3333, 0.4906], ["Si", 0.0, 0.6667, 0.4906], ["Si", 0.0, 0.1667, 0.4906], ["C", 0.1667, 0.6667, 0.4768], ["C", 0.3333, 0.0, 0.4768], ["C", 0.1667, 0.1667, 0.4768], ["C", 0.3333, 0.5, 0.4768], ["C", 0.5, 0.8333, 0.4768], ["C", 0.5, 0.3333, 0.4768], ["C", 0.6667, 0.6667, 0.4768], ["C", 0.8333, 0.0, 0.4768], ["C", 0.6667, 0.1667, 0.4768], ["C", 0.8333, 0.5, 0.4768], ["C", 0.0, 0.8333, 0.4768], ["C", 0.0, 0.3333, 0.4768], ["Si", 0.1667, 0.6667, 0.4354], ["Si", 0.3333, 0.0, 0.4354], ["Si", 0.1667, 0.1667, 0.4354], ["Si", 0.3333, 0.5, 0.4354], ["Si", 0.5, 0.8333, 0.4354], ["Si", 0.5, 0.3333, 0.4354], ["Si", 0.6667, 0.6667, 0.4354], ["Si", 0.8333, 0.0, 0.4354], ["Si", 0.6667, 0.1667, 0.4354], ["Si", 0.8333, 0.5, 0.4354], ["Si", 0.0, 0.8333, 0.4354], ["Si", 0.0, 0.3333, 0.4354], ["C", 1.0, 0.5, 0.4217], ["C", 0.1667, 0.8333, 0.4217], ["C", 0.0, 0.0, 0.4217], ["C", 0.1667, 0.3333, 0.4217], ["C", 0.3333, 0.6667, 0.4217], ["C", 0.3333, 0.1667, 0.4217], ["C", 0.5, 0.5, 0.4217], ["C", 0.6667, 0.8333, 0.4217], ["C", 0.5, 1.0, 0.4217], ["C", 0.6667, 0.3333, 0.4217], ["C", 0.8333, 0.6667, 0.4217], ["C", 0.8333, 0.1667, 0.4217], ["Si", 1.0, 0.5, 0.3802], ["Si", 0.1667, 0.8333, 0.3802], ["Si", 0.0, 0.0, 0.3802], ["Si", 0.1667, 0.3333, 0.3802], ["Si", 0.3333, 0.6667, 0.3802], ["Si", 0.3333, 0.1667, 0.3802], ["Si", 0.5, 0.5, 0.3802], ["Si", 0.6667, 0.8333, 0.3802], ["Si", 0.5, 1.0, 0.3802], ["Si", 0.6667, 0.3333, 0.3802], ["Si", 0.8333, 0.6667, 0.3802], ["Si", 0.8333, 0.1667, 0.3802], ["C", 0.1667, 0.6667, 0.3663], ["C", 0.3333, 0.0, 0.3663], ["C", 0.1667, 0.1667, 0.3663], ["C", 0.3333, 0.5, 0.3663], ["C", 0.5, 0.8333, 0.3663], ["C", 0.5, 0.3333, 0.3663], ["C", 0.6667, 0.6667, 0.3663], ["C", 0.8333, 0.0, 0.3663], ["C", 0.6667, 0.1667, 0.3663], ["C", 0.8333, 0.5, 0.3663], ["C", 0.0, 0.8333, 0.3663], ["C", 0.0, 0.3333, 0.3663], ["H", 0.1667, 0.6667, 0.3429], ["H", 0.3333, 0.0, 0.3429], ["H", 0.1667, 0.1667, 0.3429], ["H", 0.3333, 0.5, 0.3429], ["H", 0.5, 0.8333, 0.3429], ["H", 0.5, 0.3333, 0.3429], ["H", 0.6667, 0.6667, 0.3429], ["H", 0.8333, 0.0, 0.3429], ["H", 0.6667, 0.1667, 0.3429], ["H", 0.8333, 0.5, 0.3429], ["H", 0.0, 0.8333, 0.3429], ["H", 0.0, 0.3333, 0.3429], ["Si", 0.9965, 0.5037, 0.9983], ["Si", 0.1572, 0.8293, 1.0], ["Si", 0.0065, 0.9983, 0.9995], ["Si", 0.168, 0.3369, 0.0016], ["Si", 0.3383, 0.6699, 0.0003], ["Si", 0.338, 0.1749, 0.9997], ["Si", 0.5078, 0.5125, 0.9987], ["Si", 0.6632, 0.8329, 0.0007], ["Si", 0.493, 0.9955, 0.9987], ["Si", 0.6649, 0.3364, 0.9999], ["Si", 0.8266, 0.6653, 0.0013], ["Si", 0.8319, 0.1672, 0.007], ["C", 0.1666, 0.6665, 0.0126], ["C", 0.3286, 0.0014, 0.0126], ["C", 0.1678, 0.1687, 0.0132], ["C", 0.3359, 0.5025, 0.0134], ["C", 0.5003, 0.8366, 0.0153], ["C", 0.502, 0.3403, 0.0137], ["C", 0.6677, 0.6717, 0.0158], ["C", 0.8369, 0.0016, 0.0118], ["C", 0.6633, 0.1657, 0.0126], ["C", 0.8319, 0.4999, 0.0138], ["C", 0.9951, 0.8315, 0.015], ["C", 0.9979, 0.3369, 0.0134], ["Si", 0.1668, 0.667, 0.0547], ["Si", 0.3322, 0.9997, 0.0546], ["Si", 0.1676, 0.1667, 0.0551], ["Si", 0.3349, 0.501, 0.0551], ["Si", 0.4994, 0.8334, 0.0557], ["Si", 0.5005, 0.3355, 0.055], ["Si", 0.6663, 0.667, 0.0559], ["Si", 0.8339, 0.9992, 0.0555], ["Si", 0.6652, 0.1662, 0.0556], ["Si", 0.8331, 0.5003, 0.0552], ["Si", 0.9992, 0.833, 0.0557], ["Si", 1.0, 0.3351, 0.0559], ["C", 0.1667, 0.5, 0.0689], ["C", 0.3333, 0.8333, 0.0689], ["C", 0.1667, 1.0, 0.0689], ["C", 0.3333, 0.3333, 0.0689], ["C", 0.5, 0.6667, 0.0689], ["C", 0.5, 0.1667, 0.0689], ["C", 0.6667, 0.5, 0.0689], ["C", 0.8333, 0.8333, 0.0689], ["C", 0.6667, 1.0, 0.0689], ["C", 0.8333, 0.3333, 0.0689], ["C", 0.0, 0.6667, 0.0689], ["C", 0.0, 0.1667, 0.0689], ["Si", 0.1667, 0.5, 0.1105], ["Si", 0.3333, 0.8333, 0.1105], ["Si", 0.1667, 1.0, 0.1105], ["Si", 0.3333, 0.3333, 0.1105], ["Si", 0.5, 0.6667, 0.1105], ["Si", 0.5, 0.1667, 0.1105], ["Si", 0.6667, 0.5, 0.1105], ["Si", 0.8333, 0.8333, 0.1105], ["Si", 0.6667, 1.0, 0.1105], ["Si", 0.8333, 0.3333, 0.1105], ["Si", 0.0, 0.6667, 0.1105], ["Si", 0.0, 0.1667, 0.1105], ["C", 0.1667, 0.6667, 0.1243], ["C", 0.3333, 0.0, 0.1243], ["C", 0.1667, 0.1667, 0.1243], ["C", 0.3333, 0.5, 0.1243], ["C", 0.5, 0.8333, 0.1243], ["C", 0.5, 0.3333, 0.1243], ["C", 0.6667, 0.6667, 0.1243], ["C", 0.8333, 0.0, 0.1243], ["C", 0.6667, 0.1667, 0.1243], ["C", 0.8333, 0.5, 0.1243], ["C", 0.0, 0.8333, 0.1243], ["C", 0.0, 0.3333, 0.1243], ["Si", 0.1667, 0.6667, 0.1657], ["Si", 0.3333, 0.0, 0.1657], ["Si", 0.1667, 0.1667, 0.1657], ["Si", 0.3333, 0.5, 0.1657], ["Si", 0.5, 0.8333, 0.1657], ["Si", 0.5, 0.3333, 0.1657], ["Si", 0.6667, 0.6667, 0.1657], ["Si", 0.8333, 0.0, 0.1657], ["Si", 0.6667, 0.1667, 0.1657], ["Si", 0.8333, 0.5, 0.1657], ["Si", 0.0, 0.8333, 0.1657], ["Si", 0.0, 0.3333, 0.1657], ["C", 1.0, 0.5, 0.1794], ["C", 0.1667, 0.8333, 0.1794], ["C", 0.0, 0.0, 0.1794], ["C", 0.1667, 0.3333, 0.1794], ["C", 0.3333, 0.6667, 0.1794], ["C", 0.3333, 0.1667, 0.1794], ["C", 0.5, 0.5, 0.1794], ["C", 0.6667, 0.8333, 0.1794], ["C", 0.5, 1.0, 0.1794], ["C", 0.6667, 0.3333, 0.1794], ["C", 0.8333, 0.6667, 0.1794], ["C", 0.8333, 0.1667, 0.1794], ["Si", 1.0, 0.5, 0.2209], ["Si", 0.1667, 0.8333, 0.2209], ["Si", 0.0, 0.0, 0.2209], ["Si", 0.1667, 0.3333, 0.2209], ["Si", 0.3333, 0.6667, 0.2209], ["Si", 0.3333, 0.1667, 0.2209], ["Si", 0.5, 0.5, 0.2209], ["Si", 0.6667, 0.8333, 0.2209], ["Si", 0.5, 1.0, 0.2209], ["Si", 0.6667, 0.3333, 0.2209], ["Si", 0.8333, 0.6667, 0.2209], ["Si", 0.8333, 0.1667, 0.2209], ["C", 0.1667, 0.6667, 0.2347], ["C", 0.3333, 0.0, 0.2347], ["C", 0.1667, 0.1667, 0.2347], ["C", 0.3333, 0.5, 0.2347], ["C", 0.5, 0.8333, 0.2347], ["C", 0.5, 0.3333, 0.2347], ["C", 0.6667, 0.6667, 0.2347], ["C", 0.8333, 0.0, 0.2347], ["C", 0.6667, 0.1667, 0.2347], ["C", 0.8333, 0.5, 0.2347], ["C", 0.0, 0.8333, 0.2347], ["C", 0.0, 0.3333, 0.2347], ["H", 0.1667, 0.6667, 0.2582], ["H", 0.3333, 0.0, 0.2582], ["H", 0.1667, 0.1667, 0.2582], ["H", 0.3333, 0.5, 0.2582], ["H", 0.5, 0.8333, 0.2582], ["H", 0.5, 0.3333, 0.2582], ["H", 0.6667, 0.6667, 0.2582], ["H", 0.8333, 0.0, 0.2582], ["H", 0.6667, 0.1667, 0.2582], ["H", 0.8333, 0.5, 0.2582], ["H", 0.0, 0.8333, 0.2582], ["H", 0.0, 0.3333, 0.2582], ["O", 0.3261, 0.7047, 0.7699], ["N", 0.0644, 0.4002, 0.9235], ["B", 0.3185, 0.4673, 0.7118], ["B", 0.6966, 0.2308, 0.7075], ["O", 0.338, 0.3035, 0.8317], ["B", 0.8185, 0.4771, 0.7357], ["O", 0.6494, 0.8223, 0.9654], ["B", 0.5426, 0.0018, 0.6706], ["N", 0.8206, 0.4087, 0.7635], ["B", 0.6617, 0.5503, 0.6484], ["B", 0.6641, 0.4889, 0.8067], ["O", 0.6774, 0.3019, 0.636], ["B", 0.9207, 0.9416, 0.7072], ["B", 0.4023, 0.812, 0.6519], ["O", 0.5288, 0.7169, 0.921], ["N", 0.0061, 0.8568, 0.6927], ["N", 0.9766, 0.9659, 0.6404], ["B", 0.8834, 0.6247, 0.8392], ["O", 0.2187, 0.5467, 0.8098], ["O", 0.8041, 0.8456, 0.8317], ["N", 0.8313, 0.9511, 0.7828], ["N", 0.5321, 0.4576, 0.797], ["O", 0.0591, 0.6689, 0.918], ["N", 0.8316, 0.6067, 0.8669], ["B", 0.7888, 0.2504, 0.893], ["B", 0.5211, 0.8708, 0.8195], ["B", 0.2954, 0.3975, 0.896], ["B", 0.3836, 0.3427, 0.8046], ["B", 0.3079, 0.6825, 0.7995], ["B", 0.5307, 0.1649, 0.8669], ["O", 0.43, 0.5581, 0.7641], ["B", 0.6829, 0.6013, 0.9485], ["B", 0.4947, 0.3949, 0.6872], ["B", 0.0558, 0.9057, 0.6566], ["N", 0.8284, 0.8484, 0.7329], ["B", 0.6252, 0.6958, 0.9066], ["N", 0.4707, 0.9731, 0.9616], ["B", 0.7451, 0.85, 0.8591], ["B", 0.5201, 0.6892, 0.9523], ["B", 0.1114, 0.7108, 0.8538], ["N", 0.488, 0.9595, 0.6403], ["N", 0.6864, 0.7319, 0.8775], ["N", 0.9163, 0.6022, 0.6782], ["N", 0.6906, 0.1651, 0.7353], ["N", 0.4274, 0.4651, 0.6974], ["B", 0.4174, 0.8341, 0.9579], ["B", 0.7702, 0.91, 0.753], ["O", 0.0294, 0.9876, 0.9639], ["O", 0.5352, 0.5246, 0.6348], ["N", 0.8048, 0.3377, 0.9196], ["B", 0.0845, 0.0124, 0.8953], ["B", 0.9377, 0.6981, 0.7017], ["N", 0.4479, 0.8472, 0.6829], ["B", 0.4895, 0.2687, 0.9502], ["B", 0.8877, 0.0998, 0.7896], ["B", 0.1019, 0.2204, 0.7089], ["N", 0.8023, 0.5318, 0.8114], ["O", 0.2002, 0.064, 0.8759], ["O", 0.0351, 0.5124, 0.6342], ["O", 0.236, 0.9166, 0.719], ["B", 0.0537, 0.3412, 0.895], ["O", 0.5887, 0.9993, 0.8334], ["B", 0.8364, 0.9265, 0.6543], ["B", 0.7705, 0.482, 0.6861], ["N", 0.4147, 0.3966, 0.8831], ["B", 0.8682, 0.4612, 0.794], ["O", 0.1532, 0.3399, 0.9668], ["N", 0.1732, 0.8228, 0.8755], ["N", 0.3459, 0.6247, 0.7208], ["B", 0.0536, 0.6631, 0.9481], ["B", 0.0691, 0.9012, 0.9483], ["B", 0.3581, 0.9964, 0.7361], ["B", 0.1617, 0.9395, 0.6986], ["O", 0.6509, 0.9199, 0.7454], ["O", 0.4537, 0.9455, 0.7361], ["N", 0.871, 0.6357, 0.73], ["O", 0.1669, 0.3366, 0.6344], ["N", 0.8501, 0.2037, 0.778], ["N", 0.5357, 0.2922, 0.9196], ["B", 0.7978, 0.7092, 0.7414], ["N", 0.5346, 0.3003, 0.8633], ["B", 0.1006, 0.7956, 0.9034], ["B", 0.5503, 0.5567, 0.7718], ["N", 0.6348, 0.3233, 0.9631], ["B", 0.402, 0.7457, 0.7043], ["B", 0.1358, 0.3469, 0.6627], ["O", 0.1228, 0.5873, 0.853], ["B", 0.9421, 0.287, 0.8019], ["O", 0.6859, 0.6332, 0.7618], ["N", 0.6981, 0.619, 0.9169], ["O", 0.3576, 0.1972, 0.9633], ["B", 0.5074, 0.3403, 0.8931], ["B", 0.7854, 0.2565, 0.7586], ["B", 0.4198, 0.3302, 0.8565], ["O", 0.0291, 0.0839, 0.7203], ["O", 0.8114, 0.1781, 0.6369], ["N", 0.6604, 0.1595, 0.875], ["N", 0.6453, 0.4771, 0.6753], ["N", 0.9136, 0.2385, 0.8846], ["N", 0.0762, 0.906, 0.9167], ["O", 0.828, 0.9392, 0.6837], ["O", 0.2918, 0.2662, 0.7815], ["O", 0.7073, 0.8611, 0.6377], ["B", 0.8919, 0.0944, 0.8808], ["B", 0.9383, 0.6701, 0.6499], ["O", 0.0877, 0.2277, 0.6792], ["B", 0.0993, 0.5198, 0.8264], ["N", 0.0828, 0.7961, 0.641], ["O", 0.8065, 0.6496, 0.9654], ["O", 0.1743, 0.3646, 0.8798], ["N", 0.3039, 0.6789, 0.6379], ["B", 0.1643, 0.5613, 0.649], ["N", 0.7654, 0.3868, 0.7094], ["B", 0.9465, 0.4126, 0.9352], ["B", 0.6693, 0.0473, 0.8588], ["O", 0.1913, 0.348, 0.7238], ["O", 0.2145, 0.0241, 0.6731], ["N", 0.539, 0.558, 0.9618], ["O", 0.0282, 0.7162, 0.8306], ["O", 0.9875, 0.0577, 0.8929], ["N", 0.9625, 0.4233, 0.8109], ["O", 0.3462, 0.1894, 0.6364], ["O", 0.2962, 0.4108, 0.9255], ["B", 0.6766, 0.3253, 0.9327], ["O", 0.4246, 0.2397, 0.6863], ["O", 0.4023, 0.0358, 0.8629], ["O", 0.9828, 0.1883, 0.8121], ["B", 0.7452, 0.8672, 0.8076], ["O", 0.594, 0.8083, 0.8068], ["N", 0.7605, 0.9905, 0.8671], ["N", 0.3706, 0.1115, 0.7526], ["B", 0.3363, 0.1584, 0.665], ["B", 0.7183, 0.2149, 0.6503], ["B", 0.325, 0.1858, 0.7655], ["B", 0.2612, 0.9785, 0.8704], ["B", 0.1775, 0.3951, 0.9396], ["O", 0.3737, 0.8005, 0.8174], ["N", 0.9896, 0.5174, 0.9605], ["O", 0.1555, 0.478, 0.6728], ["N", 0.3745, 0.6896, 0.9622], ["B", 0.6011, 0.0118, 0.7399], ["N", 0.8056, 0.6349, 0.635], ["B", 0.7559, 0.643, 0.8859], ["N", 0.1093, 0.8025, 0.9632], ["N", 0.6505, 0.1458, 0.6793], ["B", 0.3684, 0.6325, 0.7521]]}, "structure_after_r2scan": {"lattice_angstrom": [[9.228, 5.328, 0.0], [-9.228, 5.328, 0.0], [0.0, 0.0, 45.592]], "sites_fractional": [["Si", 0.0049, 0.5004, 0.5988], ["Si", 0.1482, 0.8236, 0.6035], ["Si", 0.9965, 0.9938, 0.6023], ["Si", 0.1669, 0.332, 0.5996], ["Si", 0.3291, 0.6682, 0.6004], ["Si", 0.3349, 0.1683, 0.6026], ["Si", 0.5043, 0.5048, 0.5999], ["Si", 0.6751, 0.8381, 0.6025], ["Si", 0.4959, 0.9918, 0.6028], ["Si", 0.6682, 0.3275, 0.6003], ["Si", 0.8267, 0.6617, 0.598], ["Si", 0.8298, 0.1685, 0.6009], ["C", 0.1649, 0.6694, 0.5861], ["C", 0.3269, 0.9946, 0.5906], ["C", 0.166, 0.1631, 0.5885], ["C", 0.3337, 0.501, 0.5875], ["C", 0.5021, 0.8305, 0.5883], ["C", 0.5019, 0.3334, 0.5879], ["C", 0.6664, 0.6706, 0.5857], ["C", 0.8362, 0.0046, 0.5881], ["C", 0.6606, 0.1594, 0.5867], ["C", 0.834, 0.4955, 0.5866], ["C", 0.9941, 0.8307, 0.5861], ["C", 0.9988, 0.3309, 0.5868], ["Si", 0.1663, 0.6681, 0.5454], ["Si", 0.3314, 0.9983, 0.5472], ["Si", 0.1662, 0.1652, 0.5464], ["Si", 0.3339, 0.5007, 0.5459], ["Si", 0.5008, 0.8326, 0.5464], ["Si", 0.5004, 0.3329, 0.5461], ["Si", 0.6666, 0.6683, 0.5452], ["Si", 0.8341, 0.0009, 0.5463], ["Si", 0.6649, 0.1646, 0.5457], ["Si", 0.8336, 0.4988, 0.5454], ["Si", 0.9994, 0.8333, 0.5455], ["Si", 0.9993, 0.3324, 0.5455], ["C", 0.1667, 0.5, 0.5322], ["C", 0.3333, 0.8333, 0.5322], ["C", 0.1667, 1.0, 0.5322], ["C", 0.3333, 0.3333, 0.5322], ["C", 0.5, 0.6667, 0.5322], ["C", 0.5, 0.1667, 0.5322], ["C", 0.6667, 0.5, 0.5322], ["C", 0.8333, 0.8333, 0.5322], ["C", 0.6667, 1.0, 0.5322], ["C", 0.8333, 0.3333, 0.5322], ["C", 0.0, 0.6667, 0.5322], ["C", 0.0, 0.1667, 0.5322], ["Si", 0.1667, 0.5, 0.4906], ["Si", 0.3333, 0.8333, 0.4906], ["Si", 0.1667, 1.0, 0.4906], ["Si", 0.3333, 0.3333, 0.4906], ["Si", 0.5, 0.6667, 0.4906], ["Si", 0.5, 0.1667, 0.4906], ["Si", 0.6667, 0.5, 0.4906], ["Si", 0.8333, 0.8333, 0.4906], ["Si", 0.6667, 1.0, 0.4906], ["Si", 0.8333, 0.3333, 0.4906], ["Si", 0.0, 0.6667, 0.4906], ["Si", 0.0, 0.1667, 0.4906], ["C", 0.1667, 0.6667, 0.4768], ["C", 0.3333, 0.0, 0.4768], ["C", 0.1667, 0.1667, 0.4768], ["C", 0.3333, 0.5, 0.4768], ["C", 0.5, 0.8333, 0.4768], ["C", 0.5, 0.3333, 0.4768], ["C", 0.6667, 0.6667, 0.4768], ["C", 0.8333, 0.0, 0.4768], ["C", 0.6667, 0.1667, 0.4768], ["C", 0.8333, 0.5, 0.4768], ["C", 0.0, 0.8333, 0.4768], ["C", 0.0, 0.3333, 0.4768], ["Si", 0.1667, 0.6667, 0.4354], ["Si", 0.3333, 0.0, 0.4354], ["Si", 0.1667, 0.1667, 0.4354], ["Si", 0.3333, 0.5, 0.4354], ["Si", 0.5, 0.8333, 0.4354], ["Si", 0.5, 0.3333, 0.4354], ["Si", 0.6667, 0.6667, 0.4354], ["Si", 0.8333, 0.0, 0.4354], ["Si", 0.6667, 0.1667, 0.4354], ["Si", 0.8333, 0.5, 0.4354], ["Si", 0.0, 0.8333, 0.4354], ["Si", 0.0, 0.3333, 0.4354], ["C", 1.0, 0.5, 0.4217], ["C", 0.1667, 0.8333, 0.4217], ["C", 0.0, 0.0, 0.4217], ["C", 0.1667, 0.3333, 0.4217], ["C", 0.3333, 0.6667, 0.4217], ["C", 0.3333, 0.1667, 0.4217], ["C", 0.5, 0.5, 0.4217], ["C", 0.6667, 0.8333, 0.4217], ["C", 0.5, 1.0, 0.4217], ["C", 0.6667, 0.3333, 0.4217], ["C", 0.8333, 0.6667, 0.4217], ["C", 0.8333, 0.1667, 0.4217], ["Si", 1.0, 0.5, 0.3802], ["Si", 0.1667, 0.8333, 0.3802], ["Si", 0.0, 0.0, 0.3802], ["Si", 0.1667, 0.3333, 0.3802], ["Si", 0.3333, 0.6667, 0.3802], ["Si", 0.3333, 0.1667, 0.3802], ["Si", 0.5, 0.5, 0.3802], ["Si", 0.6667, 0.8333, 0.3802], ["Si", 0.5, 1.0, 0.3802], ["Si", 0.6667, 0.3333, 0.3802], ["Si", 0.8333, 0.6667, 0.3802], ["Si", 0.8333, 0.1667, 0.3802], ["C", 0.1667, 0.6667, 0.3663], ["C", 0.3333, 0.0, 0.3663], ["C", 0.1667, 0.1667, 0.3663], ["C", 0.3333, 0.5, 0.3663], ["C", 0.5, 0.8333, 0.3663], ["C", 0.5, 0.3333, 0.3663], ["C", 0.6667, 0.6667, 0.3663], ["C", 0.8333, 0.0, 0.3663], ["C", 0.6667, 0.1667, 0.3663], ["C", 0.8333, 0.5, 0.3663], ["C", 0.0, 0.8333, 0.3663], ["C", 0.0, 0.3333, 0.3663], ["H", 0.1667, 0.6667, 0.3429], ["H", 0.3333, 0.0, 0.3429], ["H", 0.1667, 0.1667, 0.3429], ["H", 0.3333, 0.5, 0.3429], ["H", 0.5, 0.8333, 0.3429], ["H", 0.5, 0.3333, 0.3429], ["H", 0.6667, 0.6667, 0.3429], ["H", 0.8333, 0.0, 0.3429], ["H", 0.6667, 0.1667, 0.3429], ["H", 0.8333, 0.5, 0.3429], ["H", 0.0, 0.8333, 0.3429], ["H", 0.0, 0.3333, 0.3429], ["Si", 0.998, 0.5028, 0.9983], ["Si", 0.1586, 0.8284, 0.9997], ["Si", 0.0083, 0.9976, 0.9992], ["Si", 0.1693, 0.3356, 0.0009], ["Si", 0.3396, 0.6686, 0.9997], ["Si", 0.3395, 0.1731, 0.9995], ["Si", 0.5093, 0.5107, 0.9984], ["Si", 0.6647, 0.8318, 0.0005], ["Si", 0.4937, 0.9937, 0.9986], ["Si", 0.6669, 0.3351, 0.9997], ["Si", 0.8279, 0.6644, 0.0011], ["Si", 0.8335, 0.1663, 0.0067], ["C", 0.1683, 0.6659, 0.0126], ["C", 0.3299, 0.0005, 0.0126], ["C", 0.1693, 0.1683, 0.013], ["C", 0.3367, 0.5012, 0.0132], ["C", 0.5014, 0.8352, 0.0153], ["C", 0.5033, 0.3387, 0.0137], ["C", 0.6687, 0.6705, 0.0158], ["C", 0.8383, 0.0004, 0.0118], ["C", 0.6646, 0.1644, 0.0127], ["C", 0.8334, 0.4994, 0.0139], ["C", 0.9964, 0.8309, 0.0149], ["C", 0.9997, 0.3357, 0.0134], ["Si", 0.1671, 0.6669, 0.0545], ["Si", 0.3322, 0.9995, 0.0544], ["Si", 0.1679, 0.1666, 0.0548], ["Si", 0.3352, 0.5007, 0.0548], ["Si", 0.4995, 0.8331, 0.0554], ["Si", 0.5007, 0.3354, 0.0548], ["Si", 0.6664, 0.6667, 0.0557], ["Si", 0.8341, 0.999, 0.0554], ["Si", 0.6655, 0.1659, 0.0554], ["Si", 0.8331, 0.5001, 0.055], ["Si", 0.9992, 0.8329, 0.0554], ["Si", 0.9999, 0.3347, 0.0557], ["C", 0.1667, 0.5, 0.0689], ["C", 0.3333, 0.8333, 0.0689], ["C", 0.1667, 1.0, 0.0689], ["C", 0.3333, 0.3333, 0.0689], ["C", 0.5, 0.6667, 0.0689], ["C", 0.5, 0.1667, 0.0689], ["C", 0.6667, 0.5, 0.0689], ["C", 0.8333, 0.8333, 0.0689], ["C", 0.6667, 1.0, 0.0689], ["C", 0.8333, 0.3333, 0.0689], ["C", 0.0, 0.6667, 0.0689], ["C", 0.0, 0.1667, 0.0689], ["Si", 0.1667, 0.5, 0.1105], ["Si", 0.3333, 0.8333, 0.1105], ["Si", 0.1667, 1.0, 0.1105], ["Si", 0.3333, 0.3333, 0.1105], ["Si", 0.5, 0.6667, 0.1105], ["Si", 0.5, 0.1667, 0.1105], ["Si", 0.6667, 0.5, 0.1105], ["Si", 0.8333, 0.8333, 0.1105], ["Si", 0.6667, 1.0, 0.1105], ["Si", 0.8333, 0.3333, 0.1105], ["Si", 0.0, 0.6667, 0.1105], ["Si", 0.0, 0.1667, 0.1105], ["C", 0.1667, 0.6667, 0.1243], ["C", 0.3333, 0.0, 0.1243], ["C", 0.1667, 0.1667, 0.1243], ["C", 0.3333, 0.5, 0.1243], ["C", 0.5, 0.8333, 0.1243], ["C", 0.5, 0.3333, 0.1243], ["C", 0.6667, 0.6667, 0.1243], ["C", 0.8333, 0.0, 0.1243], ["C", 0.6667, 0.1667, 0.1243], ["C", 0.8333, 0.5, 0.1243], ["C", 0.0, 0.8333, 0.1243], ["C", 0.0, 0.3333, 0.1243], ["Si", 0.1667, 0.6667, 0.1657], ["Si", 0.3333, 0.0, 0.1657], ["Si", 0.1667, 0.1667, 0.1657], ["Si", 0.3333, 0.5, 0.1657], ["Si", 0.5, 0.8333, 0.1657], ["Si", 0.5, 0.3333, 0.1657], ["Si", 0.6667, 0.6667, 0.1657], ["Si", 0.8333, 0.0, 0.1657], ["Si", 0.6667, 0.1667, 0.1657], ["Si", 0.8333, 0.5, 0.1657], ["Si", 0.0, 0.8333, 0.1657], ["Si", 0.0, 0.3333, 0.1657], ["C", 1.0, 0.5, 0.1794], ["C", 0.1667, 0.8333, 0.1794], ["C", 0.0, 0.0, 0.1794], ["C", 0.1667, 0.3333, 0.1794], ["C", 0.3333, 0.6667, 0.1794], ["C", 0.3333, 0.1667, 0.1794], ["C", 0.5, 0.5, 0.1794], ["C", 0.6667, 0.8333, 0.1794], ["C", 0.5, 1.0, 0.1794], ["C", 0.6667, 0.3333, 0.1794], ["C", 0.8333, 0.6667, 0.1794], ["C", 0.8333, 0.1667, 0.1794], ["Si", 1.0, 0.5, 0.2209], ["Si", 0.1667, 0.8333, 0.2209], ["Si", 0.0, 0.0, 0.2209], ["Si", 0.1667, 0.3333, 0.2209], ["Si", 0.3333, 0.6667, 0.2209], ["Si", 0.3333, 0.1667, 0.2209], ["Si", 0.5, 0.5, 0.2209], ["Si", 0.6667, 0.8333, 0.2209], ["Si", 0.5, 1.0, 0.2209], ["Si", 0.6667, 0.3333, 0.2209], ["Si", 0.8333, 0.6667, 0.2209], ["Si", 0.8333, 0.1667, 0.2209], ["C", 0.1667, 0.6667, 0.2347], ["C", 0.3333, 0.0, 0.2347], ["C", 0.1667, 0.1667, 0.2347], ["C", 0.3333, 0.5, 0.2347], ["C", 0.5, 0.8333, 0.2347], ["C", 0.5, 0.3333, 0.2347], ["C", 0.6667, 0.6667, 0.2347], ["C", 0.8333, 0.0, 0.2347], ["C", 0.6667, 0.1667, 0.2347], ["C", 0.8333, 0.5, 0.2347], ["C", 0.0, 0.8333, 0.2347], ["C", 0.0, 0.3333, 0.2347], ["H", 0.1667, 0.6667, 0.2582], ["H", 0.3333, 0.0, 0.2582], ["H", 0.1667, 0.1667, 0.2582], ["H", 0.3333, 0.5, 0.2582], ["H", 0.5, 0.8333, 0.2582], ["H", 0.5, 0.3333, 0.2582], ["H", 0.6667, 0.6667, 0.2582], ["H", 0.8333, 0.0, 0.2582], ["H", 0.6667, 0.1667, 0.2582], ["H", 0.8333, 0.5, 0.2582], ["H", 0.0, 0.8333, 0.2582], ["H", 0.0, 0.3333, 0.2582], ["O", 0.3422, 0.7075, 0.7754], ["N", 0.0764, 0.4086, 0.9228], ["B", 0.3264, 0.4928, 0.7118], ["B", 0.6906, 0.2267, 0.7073], ["O", 0.351, 0.2896, 0.8298], ["B", 0.8174, 0.4728, 0.7357], ["O", 0.6531, 0.8213, 0.9653], ["B", 0.5375, 0.9991, 0.6706], ["N", 0.8198, 0.401, 0.7631], ["B", 0.6629, 0.5548, 0.6488], ["B", 0.6724, 0.4868, 0.8055], ["O", 0.6777, 0.3039, 0.6362], ["B", 0.935, 0.9505, 0.7079], ["B", 0.404, 0.8086, 0.6529], ["O", 0.535, 0.7134, 0.9205], ["N", 0.0163, 0.8582, 0.6918], ["N", 0.9793, 0.9641, 0.6408], ["B", 0.888, 0.6178, 0.8389], ["O", 0.2221, 0.5295, 0.8118], ["O", 0.836, 0.8611, 0.8338], ["N", 0.8448, 0.9514, 0.7837], ["N", 0.5409, 0.4553, 0.7955], ["O", 0.051, 0.6633, 0.918], ["N", 0.833, 0.5965, 0.8664], ["B", 0.7989, 0.2494, 0.8928], ["B", 0.5431, 0.8522, 0.8228], ["B", 0.3031, 0.3922, 0.8951], ["B", 0.3976, 0.3323, 0.803], ["B", 0.3226, 0.6675, 0.8044], ["B", 0.5388, 0.1513, 0.8668], ["O", 0.4369, 0.5582, 0.764], ["B", 0.6849, 0.5958, 0.948], ["B", 0.494, 0.418, 0.6875], ["B", 0.0414, 0.889, 0.6562], ["N", 0.8467, 0.8546, 0.7334], ["B", 0.6318, 0.6914, 0.9061], ["N", 0.4717, 0.971, 0.9616], ["B", 0.7681, 0.8553, 0.8608], ["B", 0.5248, 0.6876, 0.9517], ["B", 0.1128, 0.7019, 0.8542], ["N", 0.4899, 0.9562, 0.6401], ["N", 0.6974, 0.7308, 0.8775], ["N", 0.9147, 0.5978, 0.6785], ["N", 0.6865, 0.156, 0.7348], ["N", 0.4383, 0.502, 0.696], ["B", 0.4219, 0.8331, 0.957], ["B", 0.7846, 0.9102, 0.7541], ["O", 0.033, 0.9867, 0.9638], ["O", 0.5358, 0.5268, 0.6349], ["N", 0.8116, 0.3349, 0.9198], ["B", 0.1026, 0.0178, 0.8955], ["B", 0.9418, 0.6961, 0.7016], ["N", 0.4446, 0.8494, 0.6833], ["B", 0.4925, 0.2627, 0.9498], ["B", 0.9025, 0.1009, 0.7889], ["B", 0.1221, 0.2319, 0.7096], ["N", 0.8093, 0.5273, 0.8109], ["O", 0.2204, 0.0617, 0.8769], ["O", 0.0356, 0.5114, 0.6345], ["O", 0.2275, 0.8871, 0.7204], ["B", 0.0674, 0.3521, 0.8939], ["O", 0.6103, 0.9876, 0.8343], ["B", 0.8405, 0.9299, 0.6553], ["B", 0.7669, 0.4809, 0.6866], ["N", 0.4193, 0.3854, 0.8821], ["B", 0.8726, 0.4555, 0.7934], ["O", 0.1533, 0.3381, 0.9663], ["N", 0.176, 0.8151, 0.8759], ["N", 0.3479, 0.6428, 0.7238], ["B", 0.0531, 0.6606, 0.948], ["B", 0.0721, 0.8999, 0.948], ["B", 0.3526, 0.9656, 0.7362], ["B", 0.1727, 0.9309, 0.6985], ["O", 0.6647, 0.9197, 0.7467], ["O", 0.4555, 0.9159, 0.7328], ["N", 0.8749, 0.6338, 0.7301], ["O", 0.1746, 0.3449, 0.6346], ["N", 0.8629, 0.2016, 0.7757], ["N", 0.5384, 0.2809, 0.9194], ["B", 0.8086, 0.7128, 0.7418], ["N", 0.538, 0.2844, 0.8634], ["B", 0.1011, 0.7917, 0.9032], ["B", 0.559, 0.5611, 0.7718], ["N", 0.6386, 0.321, 0.9629], ["B", 0.4077, 0.7812, 0.7111], ["B", 0.1499, 0.3531, 0.6634], ["O", 0.1204, 0.5765, 0.8534], ["B", 0.9552, 0.2882, 0.7993], ["O", 0.6964, 0.6456, 0.7627], ["N", 0.7005, 0.6101, 0.9166], ["O", 0.3607, 0.1935, 0.9633], ["B", 0.5098, 0.3269, 0.8925], ["B", 0.7886, 0.2496, 0.7576], ["B", 0.4263, 0.3174, 0.8557], ["O", 0.0435, 0.0936, 0.7208], ["O", 0.8112, 0.1791, 0.6372], ["N", 0.6701, 0.1516, 0.8756], ["N", 0.6465, 0.4875, 0.6763], ["N", 0.9276, 0.2458, 0.884], ["N", 0.0822, 0.9056, 0.9166], ["O", 0.8393, 0.9479, 0.6846], ["O", 0.311, 0.2514, 0.7794], ["O", 0.7121, 0.8624, 0.6384], ["B", 0.9132, 0.104, 0.8816], ["B", 0.9368, 0.6625, 0.6501], ["O", 0.1165, 0.2356, 0.6794], ["B", 0.1009, 0.5087, 0.8269], ["N", 0.0822, 0.7918, 0.6411], ["O", 0.8078, 0.6464, 0.9655], ["O", 0.1884, 0.3766, 0.8787], ["N", 0.3046, 0.6769, 0.6383], ["B", 0.1653, 0.5604, 0.6494], ["N", 0.759, 0.3826, 0.7096], ["B", 0.9546, 0.4144, 0.9347], ["B", 0.6857, 0.0412, 0.8602], ["O", 0.2039, 0.3623, 0.724], ["O", 0.252, 0.0255, 0.6771], ["N", 0.542, 0.5561, 0.9616], ["O", 0.0336, 0.7118, 0.831], ["O", 0.0184, 0.0783, 0.8929], ["N", 0.9689, 0.4199, 0.8094], ["O", 0.346, 0.1871, 0.638], ["O", 0.297, 0.3947, 0.9249], ["B", 0.6807, 0.3188, 0.9324], ["O", 0.4194, 0.2643, 0.6878], ["O", 0.4127, 0.0194, 0.8627], ["O", 0.9985, 0.1933, 0.8105], ["B", 0.7698, 0.8667, 0.8093], ["O", 0.6172, 0.7946, 0.8089], ["N", 0.781, 0.9927, 0.87], ["N", 0.3799, 0.0795, 0.7541], ["B", 0.3431, 0.1657, 0.6675], ["B", 0.7158, 0.2142, 0.6505], ["B", 0.3369, 0.1613, 0.7653], ["B", 0.2725, 0.969, 0.8707], ["B", 0.1827, 0.3918, 0.9387], ["O", 0.3964, 0.7711, 0.8248], ["N", 0.993, 0.5154, 0.9605], ["O", 0.1547, 0.4775, 0.6734], ["N", 0.3798, 0.6893, 0.9619], ["B", 0.6112, 0.0029, 0.7387], ["N", 0.8062, 0.6332, 0.6351], ["B", 0.7602, 0.6354, 0.8856], ["N", 0.1103, 0.8001, 0.963], ["N", 0.6454, 0.1451, 0.6791], ["B", 0.3752, 0.6386, 0.7545]]}, "definitions": "The barrier for holes is the channel's valence edge less the insulator's, and that for electrons is the insulator's conduction edge less the channel's. By our own rule, the glass's valence edge passes over one filled level for every 20 anions, which in oxides usually puts it 0.2 to 0.7 eV under the highest, and with nitrogen can put it further. Its conduction edge passes over up to as many empty levels that are spread over fewer than ten atoms.", "run_times": ["r²SCAN and HSE06 on the channel's crystal (8 atoms): 8 s on 16 vCPUs (Intel Xeon).", "melt, quench and vibrations of the glass with PET-MAD, 6 runs (143 atoms): 3,389 to 4,560 s each on 4 vCPUs (AMD EPYC).", "r²SCAN relaxation of the glass in the DFT code, 6 runs (143 atoms): 222 to 706 s each on 16 vCPUs (AMD EPYC).", "levels of the glass in the DFT code, once with HSE06 and twice with dielectric-dependent PBE0, 6 runs (143 atoms): 237 to 457 s each on 16 vCPUs (AMD EPYC, Intel Xeon).", "melt and quench of the insulator on the channel with PET-MAD, 10 runs (314 atoms): 1,373 to 3,285 s each on 16 vCPUs (AMD EPYC).", "r²SCAN relaxation of the stack in the DFT code, 10 runs (410 atoms): 186 to 609 s each on 16 vCPUs (Intel Xeon)."]}